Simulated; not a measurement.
{"formula": "Ta4AlC3", "space_group": "P6_3/mmc", "property": "relaxed structure and ground state", "method": {"name": "LDA", "program": "dft", "in_general": "The crystal is relaxed with density functional theory in a plane-wave PAW code, using LDA, the local density approximation, with spin. DFT starts from a learned potential's guess (PET-MAD or PET-OMat) where that lies near the starting structure, and from the starting structure too where the guess goes far. A few collinear magnetic orders are tried wherever a moment survives, and the relaxation keeps the starting symmetry unless such an order lowers it. All this is at 0 K, for perfectly ordered crystals, without zero-point energy, spin–orbit coupling, a Hubbard U or long-range dispersion forces.", "caveats": ["Its PAW files were made for PBE, and in tests two programs' LDA formation energies typically differed by 0.01 eV per atom, and by 0.02 in oxides.", "Two forms have this group. This is β, with some Ta in trigonal prisms of C, and α is calculated apart."]}, "values": {"volume_Å3_per_atom": 12.31, "density_g_per_cm3": 13.27, "formation_energy_eV_per_atom": -0.588, "band_gap_eV": 0.0, "magnetic_order": "none"}, "structure": {"cell": {"a": 3.058, "c": 24.315}, "sites": [["Ta", "4f", "1/3", "2/3", 0.0547], ["Ta", "4f", "1/3", "2/3", 0.6592], ["Al", "2c", "1/3", "2/3", 0.25], ["C", "2a", 0, 0, 0], ["C", "4e", 0, 0, 0.1102]], "relaxed_in": "LDA", "starting_structure": "a calculated one from the Materials Project", "before_relaxation": {"space_group": "P6_3/mmc", "cell": {"a": 3.108, "c": 24.682}, "sites": [["Ta", "4f", "1/3", "2/3", 0.0546], ["Ta", "4f", "1/3", "2/3", 0.6592], ["Al", "2c", "1/3", "2/3", 0.25], ["C", "2a", 0, 0, 0], ["C", "4e", 0, 0, 0.1103]]}}, "notes_on_the_results": {"notes": ["Relaxed Ta₄AlC₃: space group P6_3/mmc, 16 atoms in the primitive cell, 12.31 Å³ per atom, 13.27 g/cm³", "Neighbours: Ta1 has 6 C (3 at 2.21 and 3 at 2.22 Å) and 12 Ta (6 at 3.06, 3 at 3.09 and 3 at 3.19 Å) [TaC₆ trigonal prism]. Ta2 has 3 C at 2.13 Å, 3 Al at 2.83 Å and 9 Ta (6 at 3.06 and 3 at 3.09 Å). Al has 6 Ta at 2.83 Å and 6 Al at 3.06 Å [anticuboctahedron]. C1 has 6 Ta at 2.21 Å. C2 has 6 Ta (3 at 2.13 and 3 at 2.22 Å).", "Formation energy: −0.588 eV per atom, from bcc Ta (space group Im-3m), fcc Al (space group Fm-3m) and graphite (space group P6_3/mmc).", "Magnetism: no moments. No lower state came from starting with parallel spins.", "Band gap (LDA): none, so it is a metal. Its electrons could fill whole bands, but these overlap the next by at least 1.59 eV. The density of states at the Fermi level, averaged over about 0.1 eV, is 0.26 per eV per atom."]}, "run_times": {"this_calculation": ["The learned potential PET-MAD, first guess at the structure, which DFT may not use (16 atoms): 8 s on 4 vCPUs (AMD EPYC).", "LDA single point, 5 runs (16 atoms): from 6 s (64 k-points, spin-polarised) to 23 s (288 k-points, spin-polarised, light settings) on 4 vCPUs (AMD EPYC), summing to 58 s.", "LDA relaxation, 2 runs (16 atoms, 6 steps): 14 s (512 k-points) and 25 s (288 k-points) on 16 vCPUs.", "LDA single point with band energies (16 atoms, 338 k-points, bands at 116 k-points): 6 s on 16 vCPUs (AMD EPYC).", "Together these used 16 vCPU-minutes."]}}